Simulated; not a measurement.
{"formula": "Dy5NiPb3", "space_group": "P6_3/mcm", "property": "plasma frequency and Fermi velocity", "method": {"name": "r²SCAN", "program": "Our DFT code and BoltzTraP2 26.3.1", "known_error": "In our tests on 28 metals, its plasma frequencies missed the measured ones by 13% in the median and were mostly too high, most of all in the magnets Fe and FeSn, at 1.7 and 2.6 times the measured."}, "notes": ["BoltzTraP2 interpolated the bands from 616 irreducible k-points. The sums over the Fermi surface are at 300 K, without spin–orbit coupling. The plasma frequency is Drude's, unscreened. All electrons are taken to have one mean free path λ, which isn't calculated. Correlations that make electrons heavier are left out.", "The remaining notes are on the crystal's structure and ground state.", "Dy is calculated as trivalent, with its 4f electrons held in the core, so their moment and levels are left out. Its PAW file is pslibrary's, regenerated with an added f projector that was set by agreement with VASP.", "The ground state's values with spin–orbit coupling are our DFT code's without it, plus the changes that VASP finds in r²SCAN, since our DFT code can't add it with our PAW files that hold 4f electrons in the core."], "values": {"plasma_frequency_eV": 2.21, "rms_fermi_velocity_1e5_m_per_s": 2.42, "resistivity_times_mean_free_path_1e-16_ohm_m2": 27.3, "lowest_plasma_frequency_eV": 1.73, "highest_plasma_frequency_eV": 2.95, "resistivity_times_mean_free_path_along_best_axis_1e-16_ohm_m2": 17.6, "resistivity_times_mean_free_path_along_worst_axis_1e-16_ohm_m2": 37.7}, "structure": {"cell": {"a": 9.091, "c": 6.708}, "sites": [["Dy", "4d", "1/3", "2/3", 0], ["Dy", "6g", 0.2368, 0, 0.25], ["Ni", "2b", 0, 0, 0], ["Pb", "6g", 0.5999, 0, 0.25]], "relaxed_in": "r²SCAN", "starting_structure": "a calculated one from the Materials Project"}, "ground_state": {"method": "r²SCAN", "program": "our DFT code", "energy_above_hull_meV_per_atom": 15, "magnetic_order_without_4f_moments": "none"}, "notes_on_the_results": {"notes": ["The plasma frequency is 1.73 eV in the ab plane and 2.95 along c, with a root mean square of 2.21. On their own k-mesh, these sums have 0.85 states per eV and atom at the Fermi level.", "The resistivity times λ is 37.7 × 10⁻¹⁶ Ω m² in the ab plane and 17.6 along c, with a harmonic mean of 27.3."]}, "run_times": {"this_property": ["Our DFT code, r²SCAN single point with band energies, 9 runs (18 atoms, 150 k-points): from 11 s (bands at 20 k-points) to 74 s (bands at 616 k-points) on 16 vCPUs (AMD EPYC), summing to 6.9 min.", "BoltzTraP2, band interpolation and Boltzmann transport, 5 runs (18 atoms): from 2 s (11 bands, 112 irreducible k-points) to 7 s (11 bands, 616 irreducible k-points) on 4 vCPUs (AMD EPYC), summing to 19 s.", "Together these used 1.9 vCPU-hours."]}}